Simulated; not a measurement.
{"formula": "Ge4Te3S", "space_group": "P2/c", "property": "band gap under pressure", "method": {"name": "r²SCAN+rVV10, from cells of slightly less and more volume with the shape and atoms relaxed, at 0 K", "program": "dft", "known_error": "In our tests of r²SCAN on nine mostly stiff crystals without moments, the gap's dE/d ln V was on average 1.0 eV from the measured one and its dE/dP 7 meV per GPa, though a soft crystal's error per GPa can be many times that."}, "notes": ["The slopes leave out spin–orbit coupling, which can change them."], "caution": "Some of these results are doubtful; see the notes after them.", "structure": {"cell": {"a": 7.114, "b": 8.612, "c": 7.163, "beta": 110.44}, "sites": [["Ge", "4g", 0.2469, 0.1478, 0.4915], ["Ge", "4g", 0.2774, 0.3375, 0.0244], ["Te", "2e", 0, 0.3674, 0.25], ["Te", "2e", 0, 0.8782, 0.25], ["Te", "2f", 0.5, 0.622, 0.25], ["S", "2f", 0.5, 0.1541, 0.25]], "relaxed_in": "r²SCAN+rVV10", "starting_structure": "a calculated one from the Alexandria database"}, "values": {"gap_slope_with_pressure_meV_per_GPa": -81.3, "gap_slope_with_log_volume_eV": 2.73, "least_direct_gap_slope_with_log_volume_eV": 4.12, "hydrostatic_bulk_modulus_GPa": 33.6}, "ground_state": {"method": "r²SCAN+rVV10", "program": "dft", "energy_above_hull_meV_per_atom": 79, "band_gap_eV": 0.4, "band_gap_with_spin_orbit_eV": 0.37, "magnetic_order": "none"}, "notes_on_the_results": {"notes": ["With 1% less and more volume (steps of 0.01 in ln V), and the shape and atoms relaxed, the pressure changes by +0.35 and −0.32 GPa, which is a bulk modulus of 33.6 GPa. Each 1% of volume changes a by 0.25%, b by 0.61% and c by 0.22%, and the angles too.", "The r²SCAN+rVV10 gap changes by −26 meV when squeezed and by +28 meV when stretched, so dE/d ln V is 2.73 eV and dE/dP is −81.3 meV per GPa.", "The least direct gap changes by −42 meV when squeezed and by +41 meV when stretched, so its dE/d ln V is 4.12 eV and its dE/dP is −122.8 meV per GPa.", "Its elastic constants didn't settle whether the structure is mechanically stable, and these results are for it with its symmetry kept.", "The remaining notes are on the crystal's structure and ground state.", "In r²SCAN+rVV10, a gap as narrow as this crystal's is often half the real one, or less."]}, "run_times": {"this_property": ["r²SCAN+rVV10 relaxation in a fixed cell, 9 runs (16 atoms, 120 k-points): from 14 s (1 step) to 53 s (7 steps) on 16 vCPUs (AMD EPYC), summing to 5.2 min.", "r²SCAN+rVV10 single point with band energies, 3 runs (16 atoms, 60 k-points, bands at 37 k-points): 11 to 14 s each on 16 vCPUs (AMD EPYC), summing to 38 s.", "Together these used 93 vCPU-minutes."]}}